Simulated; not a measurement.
{"formula": "Sr6PN2F3", "space_group": "C2/m", "property": "relaxed structure and formation energy", "method": {"name": "r²SCAN", "program": "dft", "known_error": "On compounds other than oxides and halides in our tests, it missed measured formation enthalpies by 0.06 eV per atom and volumes by 1.6% on average. Its competing phases and elements may have used any of our builds. Put on one zero, their energies agreed within 0.13 meV per atom in nine of ten, but about one magnetic run in fifty ended in another state."}, "notes": ["A learned potential took the relaxation's first steps, and DFT finished it. No distortion of lower symmetry was looked for, except any that an order of spins or orbitals brings, so the crystal may be unstable against one.", "The hull is built from a list of measured and predicted phases of these elements, in the same method. Most of those were relaxed by a learned potential and then loosely by DFT, which in a few left the potential's cell as it was.", "A label such as Sr1 counts that element's sites, in the structure's order.", "Our list of phases has no other structure of this formula, so none was compared.", "The gap in r²SCAN is typically 20 to 30% too narrow, by our tests."], "values": {"formation_energy_eV_per_atom": -2.095, "energy_above_hull_meV_per_atom": 91, "cohesive_energy_eV_per_atom": 4.29, "band_gap_eV": 1.45, "gap_is_direct": false, "least_direct_gap_eV": 1.6, "density_g_per_cm3": 4.09, "volume_Å3_per_atom": 21.69, "magnetic_order": "none", "dimensions_of_bonding": 3, "is_polar": false, "nearest_neighbours_Å": {"Sr–F": 2.51, "Sr–N": 2.6, "Sr–P": 2.92}, "neighbours": {"Sr1": "3 F (1 at 2.51 and 2 at 3.38 Å), 2 N at 2.60 Å, 1 P at 2.92 Å and 1 Sr at 3.31 Å [SrF₃N₂P octahedron, uneven bonds, angles 80 to 101°]", "Sr2": "3 F (1 at 2.54, 1 at 2.79 and 1 at 3.08 Å), 2 N at 2.61 and 2.62 Å and 1 P at 2.93 Å [SrF₃N₂P octahedron, uneven bonds, angles 80 to 103°]", "P": "6 Sr (2 at 2.92 and 4 at 2.93 Å)", "N": "6 Sr (2 at 2.60, 2 at 2.61 and 2 at 2.62 Å)", "F1": "6 Sr (2 at 2.51 and 4 at 3.08 Å, the nearest two 180° apart)", "F2": "6 Sr (2 at 2.54, 2 at 2.79 and 2 at 3.38 Å)"}, "lowest_mixture_of_other_formulas": [{"formula": "Sr3PN", "space_group": "Pnma", "share_of_atoms": 0.417, "formation_energy_eV_per_atom": -1.044, "structure_is_from": "our own calculations"}, {"formula": "Sr2NF", "space_group": "R-3m", "share_of_atoms": 0.333, "formation_energy_eV_per_atom": -2.072, "structure_is_by_analogy": true}, {"formula": "SrF2", "space_group": "Fm-3m", "share_of_atoms": 0.25, "formation_energy_eV_per_atom": -4.24, "structure_is_from": "the Materials Project"}], "energy_above_that_mixture_meV_per_atom": 91}, "structure": {"cell": {"a": 6.83, "b": 12.098, "c": 6.581, "beta": 106.78}, "sites": [["Sr", "4i", 0.3114, 0, 0.7759], ["Sr", "8j", 0.2442, 0.1848, 0.2261], ["P", "2a", 0, 0, 0], ["N", "4g", 0, 0.3345, 0], ["F", "2d", 0, 0.5, 0.5], ["F", "4h", 0, 0.1994, 0.5]], "relaxed_in": "r²SCAN", "before_relaxation": {"source": "a calculated one from the Alexandria database", "space_group": "C2/m", "cell": {"a": 6.847, "b": 12.177, "c": 6.691, "beta": 105.78}, "sites": [["Sr", "4i", 0.316, 0, 0.7802], ["Sr", "8j", 0.24, 0.185, 0.2235], ["P", "2a", 0, 0, 0], ["N", "4g", 0, 0.3349, 0], ["F", "2d", 0, 0.5, 0.5], ["F", "4h", 0, 0.2041, 0.5]]}}, "notes_on_the_results": {"notes": ["Through its 1 P, 2 N and 3 F, each Sr shares edges with 12 Sr, and corners with 6 Sr (Sr–F/N/P–Sr 167 to 180°).", "The formation energy is relative to fcc Sr (ferromagnetic in r²SCAN, unlike the real metal; the moments lower that metal by about 8 meV per Sr atom), black P (measured enthalpies usually start from red P or else from white P, which lies higher), N₂ molecules and F₂ molecules.", "No moments survive from a start with parallel spins.", "The band gap is indirect, from the zone-boundary point k = (0, 1, 0) to Γ. The least direct gap lies at Γ. Here k is in the reciprocal axes of the conventional cell."]}, "run_times": {"relaxation_and_ground_state": ["The learned potential PET-MAD, first guess at the structure, which DFT may not use (12 atoms): 16 s on 4 vCPUs (AMD EPYC).", "r²SCAN single point, 2 runs (12 atoms): 12 s (36 k-points, spin-polarised) and 20 s (160 k-points) on 4 vCPUs (AMD EPYC).", "r²SCAN relaxation (12 atoms, 36 k-points, 6 steps): 15 s on 4 vCPUs (AMD EPYC).", "r²SCAN single point with band energies (12 atoms, 36 k-points, bands at 64 k-points): 9 s on 16 vCPUs (AMD EPYC).", "r²SCAN single point with band energies (12 atoms, 36 k-points, bands at 10 k-points): 9 s on 4 vCPUs (AMD EPYC).", "Together these used 7.2 vCPU-minutes."]}}